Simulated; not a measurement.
{"formula": "C13H13NO2", "space_group": "P2_1", "property": "orbital make-up of the electronic states", "method": {"name": "r²SCAN+rVV10, with Löwdin's projections of the states", "program": "our DFT code", "known_error": "In our tests on 61 crystals, our DFT code and VASP agreed within 0.05 eV on a centre and 1 point on a share nine times in ten, but another choice of orbitals often changes a share by 10 to 60% of itself, and typically moves a centre by 0.1 eV, or by 0.3 for an early metal's d and 0.7 for a metal's p."}, "notes": ["Our DFT code projects the states on free atoms' orbitals, made orthogonal by Löwdin's method, and our own script averages over energy, so counts and shares are approximate.", "A shell's centre is the mean energy of the middle 80% of its filled states, over all its element's atoms, and its marks are the means around their 10% and 90% points. Its count includes its share of the bonds, so a formally empty shell has one too.", "Energies are from the valence-band top, and states are counted down to −12 eV. A shell may have gaps between its marks, so its centre is a mean and needn't be a level. Weight in a distant band can pull a mark far out, and the centre too.", "The shares of the highest filled and the lowest empty state are means over any states that are degenerate with them. Those within 0.3 eV can differ, since a flatter band nearby can outweigh that state.", "The rest of the states lies in shells that aren't named, such as most elements' outer s, or in no orbital, as between the atoms.", "The remaining notes are on the crystal's structure and ground state.", "In a crystal of molecules, the gap in r²SCAN+rVV10 was typically 35 to 45% narrower than by G₀W₀ in our tests."], "caution": "Some of these results are doubtful; see the notes after them.", "values": {"filled_shells": {"C 2p": {"electrons_per_atom": 2.8, "centre_eV": -5.51, "lower_mark_eV": -10.0, "upper_mark_eV": -1.5}, "H 1s": {"electrons_per_atom": 0.6, "centre_eV": -6.48, "lower_mark_eV": -10.3, "upper_mark_eV": -3.7}, "O 2p": {"electrons_per_atom": 4.3, "centre_eV": -5.32, "lower_mark_eV": -9.4, "upper_mark_eV": -1.8}, "N 2p": {"electrons_per_atom": 4.1, "centre_eV": -5.57, "lower_mark_eV": -9.1, "upper_mark_eV": -0.7}}, "shares_within_0.3_eV_of_the_valence_band_top_percent": {"C 2p": 60, "N 2p": 26, "O 2p": 10, "H 1s": 1, "the rest": 3}, "shares_within_0.3_eV_of_the_conduction_band_bottom_percent": {"C 2p": 89, "H 1s": 1, "the rest": 9}, "shares_of_the_highest_filled_state_percent": {"C 2p": 59, "N 2p": 30, "O 2p": 9, "H 1s": 1, "the rest": 2}, "shares_of_the_lowest_empty_state_percent": {"C 2p": 88, "H 1s": 2, "the rest": 10}}, "structure": {"cell": {"a": 7.421, "b": 5.331, "c": 13.359, "beta": 94.79}, "sites": [["C", "2a", 0.009, 0, 0.106], ["C", "2a", 0.0164, 0.2946, 0.833], ["C", "2a", 0.1236, 0.6268, 0.1912], ["C", "2a", 0.1277, 0.4481, 0.6385], ["C", "2a", 0.154, 0.4523, 0.537], ["C", "2a", 0.1768, 0.0389, 0.0697], ["C", "2a", 0.2023, 0.2542, 0.6985], ["C", "2a", 0.2532, 0.2627, 0.4948], ["C", "2a", 0.2908, 0.6659, 0.1547], ["C", "2a", 0.3021, 0.0669, 0.6571], ["C", "2a", 0.3208, 0.8747, 0.0946], ["C", "2a", 0.3286, 0.0701, 0.5551], ["C", "2a", 0.3537, 0.0774, 0.3479], ["H", "2a", 0.0498, 0.595, 0.6708], ["H", "2a", 0.1008, 0.6308, 0.9128], ["H", "2a", 0.1019, 0.4676, 0.2392], ["H", "2a", 0.0968, 0.6008, 0.4889], ["H", "2a", 0.1977, 0.2023, 0.0239], ["H", "2a", 0.2859, 0.8997, 0.361], ["H", "2a", 0.3573, 0.9161, 0.7047], ["H", "2a", 0.3413, 0.1175, 0.2678], ["H", "2a", 0.4006, 0.5352, 0.1734], ["H", "2a", 0.4051, 0.9211, 0.5238], ["H", "2a", 0.4046, 0.3561, 0.8953], ["H", "2a", 0.4964, 0.0624, 0.3754], ["H", "2a", 0.5058, 0.0901, 0.0306], ["O", "2a", 0.1876, 0.2486, 0.8013], ["O", "2a", 0.2676, 0.2806, 0.3942], ["N", "2a", 0.4888, 0.9137, 0.0578]], "relaxed_in": "r²SCAN+rVV10", "starting_structure": "a measured one from the Crystallography Open Database"}, "ground_state": {"method": "r²SCAN+rVV10", "program": "our DFT code", "energy_above_hull_meV_per_atom": 205, "magnetic_order": "none"}, "notes_on_the_results": {"notes": ["What a shell has below the lowest energy that is counted, as in the 2s bands of N, O and F, is left out, so its count can be short. That limit may run through a band here, so the marks and centres of C 2p and H 1s may depend on it."]}, "run_times": {"this_property": ["Our DFT code, r²SCAN+rVV10 single point with density of states (58 atoms, 60 k-points, 440-point k-mesh for the density of states): 2.1 min on 16 vCPUs (AMD EPYC)."]}}